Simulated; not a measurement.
{"formula": "BaZnSn", "space_group": "P6_3/mmc", "property": "electron–phonon coupling and superconductivity", "method": {"name": "Harmonic phonons and their coupling to the electrons by linear response in PBEsol, with spin–orbit coupling, and then the isotropic Eliashberg equations, with an assumed μ* of 0.13, the conventional value (arXiv:cond-mat/9604124), which we take at the phonons' root mean square energy", "program": "dft", "known_error": "In our tests on 11 heavy superconductors it gave 0.4 to 3.4 times the measured transition temperatures, and typically 0.8 times."}, "notes": ["The mesh of phonons stands for a supercell 14 Å wide. The electrons' smearing of 0.4 eV, with which the phonons were calculated, can hide a weak charge-density wave. For the sums over the Fermi surface, the phonons and their coupling were interpolated onto a much denser mesh.", "With an eighth of the points on the mesh for the Fermi surface, λ comes out within 1%. The full mesh's density of states is within 3% of the converged one. The phonons' own mesh wasn't refined. At q = (0.5, 0, 0) and q = (0.5, 0, 0.5) in the reciprocal axes of the cell that is given, where a distortion would double the primitive cell, the phonons are merely interpolated, so an instability there could be missed.", "A transition temperature of zero means that none was found down to 0.1 K.", "It's in PBEsol since we don't run r²SCAN's linear response with spin–orbit coupling."], "caution": "Some of these results are doubtful; see the notes after them.", "structure": {"cell": {"a": 4.692, "c": 9.977}, "sites": [["Ba", "2a", 0, 0, 0], ["Zn", "2c", "1/3", "2/3", 0.25], ["Sn", "2d", "1/3", "2/3", 0.75]], "relaxed_in": "r²SCAN", "starting_structure": "a measured one from the Crystallography Open Database"}, "values": {"electron_phonon_coupling_lambda": 0.17, "lambda_by_the_element_that_moves": {"Ba": 0.06, "Zn": 0.04, "Sn": 0.06}, "three_lowest_branches_share_of_lambda_percent": 32, "most_strongly_coupled_share_of_the_zone_that_gives_half_of_lambda_percent": 18, "superconducting_temperature_K": 0.0, "superconducting_temperature_at_other_mu_star_K": {"0.10": 0, "0.16": 0}, "superconducting_temperature_anisotropic_K": 0.0, "sommerfeld_coefficient_with_phonon_enhancement_mJ_per_K2_per_mol_of_formula_units": 1.7, "states_of_both_spins_at_fermi_level_per_eV_per_atom": 0.21, "plasma_energy_eV": 1.8, "root_mean_square_fermi_speed_1e6_m_per_s": 0.41, "coupling_weighted_logarithmic_mean_phonon_energy_meV": 8.8, "coupling_weighted_root_mean_square_phonon_energy_meV": 11, "lambda_times_mean_square_phonon_energy_meV2": 20, "phonon_energy_below_which_half_of_lambda_lies_meV": 9.1, "highest_phonon_energy_meV": 22}, "ground_state": {"method": "r²SCAN", "program": "dft", "energy_above_hull_meV_per_atom": 0, "magnetic_order": "none"}, "notes_on_the_results": {"notes": ["The values aren't for the structure given, but for the one to which it relaxes again in PBEsol without spin–orbit coupling, where its volume is 4.1% smaller."]}, "run_times": {"this_property": ["PBEsol single point, 2 runs (6 atoms): 5 s (75 k-points) and 9 s (605 k-points) on 4 vCPUs (AMD EPYC).", "PBEsol relaxation (6 atoms, 256 k-points, 5 steps): 11 s on 4 vCPUs (AMD EPYC).", "PBEsol+SOC DFPT electron–phonon coupling with its ground state, Boltzmann resistivity and Eliashberg equations (6 atoms, 144 k-points, 18-point q-mesh, 3,888-point fine k- and q-mesh): 24 min on 60 vCPUs (Intel Xeon).", "Together these used 24 vCPU-hours."]}}